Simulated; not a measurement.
{"formula": "LiInSiO4", "space_group": "Pnma", "property": "band gap under pressure", "method": {"name": "r²SCAN, from cells of slightly less and more volume with the shape and atoms relaxed, at 0 K", "program": "dft", "known_error": "In our tests of r²SCAN on nine mostly stiff crystals without moments, the gap's dE/d ln V was on average 1.0 eV from the measured one and its dE/dP 7 meV per GPa, though a soft crystal's error per GPa can be many times that."}, "notes": ["The remaining notes are on the crystal's structure and ground state.", "The gap in r²SCAN is typically 20 to 30% too narrow, by our tests."], "values": {"gap_slope_with_pressure_meV_per_GPa": 55.1, "gap_slope_with_log_volume_eV": -6.19, "least_direct_gap_slope_with_log_volume_eV": -6.26, "hydrostatic_bulk_modulus_GPa": 112}, "structure": {"cell": {"a": 10.493, "b": 6.073, "c": 4.846}, "sites": [["Li", "4a", 0, 0, 0], ["In", "4c", 0.2246, 0.25, 0.4768], ["Si", "4c", 0.4119, 0.25, 0.922], ["O", "4c", 0.0543, 0.25, 0.7079], ["O", "4c", 0.4031, 0.25, 0.2531], ["O", "8d", 0.1626, 0.5414, 0.2703]], "relaxed_in": "r²SCAN", "starting_structure": "a measured one from the Crystallography Open Database"}, "ground_state": {"method": "r²SCAN", "program": "dft", "energy_above_hull_meV_per_atom": 0, "band_gap_eV": 4.0, "magnetic_order": "none"}, "notes_on_the_results": {"notes": ["With 2% less and more volume (steps of 0.02 in ln V), and the shape and atoms relaxed, the pressure changes by +2.34 and −2.15 GPa, which is a bulk modulus of 112 GPa. Each 1% of volume changes a by 0.33%, b by 0.33% and c by 0.34%.", "The r²SCAN gap changes by +122 meV when squeezed and by −126 meV when stretched, so dE/d ln V is −6.19 eV and dE/dP is 55.1 meV per GPa.", "The least direct gap changes by +124 meV when squeezed and by −127 meV when stretched, so its dE/d ln V is −6.26 eV and its dE/dP is 55.7 meV per GPa."]}, "run_times": {"this_property": ["r²SCAN relaxation in a fixed cell, 6 runs (28 atoms, 120 k-points): from 11 s (1 step) to 24 s (5 steps) on 16 vCPUs (AMD EPYC), summing to 1.8 min.", "r²SCAN single point with band energies, 3 runs (28 atoms, 36 k-points): from 9 s (bands at 50 k-points) to 10 s (bands at 51 k-points) on 16 vCPUs (AMD EPYC), summing to 29 s.", "Together these used 36 vCPU-minutes."]}}